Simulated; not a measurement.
{"material": "amorphous Si₇₄N₂₆ at 2.535 g/cm³", "family": "covalent amorphous films", "design": {"base": "Si", "second": "N", "second_percent": 26, "third": null, "third_percent": 0, "fourth": null, "fourth_percent": 0, "packing": 99}, "nominal_atomic_percent": {"N": 26.0, "Si": 74.0}, "method": "One cell of this glass, which learned potentials quenched from the melt and DFT then relaxed. One cell's values scatter about the glass's. Springs hindered gas molecules from forming while it was hot, and where there is Si they also hinder any O from bonding to C or H. The density is an input. So fast a quench leaves far more dangling bonds than a real film has, and the composition may really crystallise or unmix. VASP then calculated the cells in r²SCAN+rVV10 at one k-point, without spin. A cell counts as relaxed if no force is over 0.15 eV/Å. A learned potential proposes how the ions follow a strain or a field, and directions in which it slides are pinned. That can leave one cell's modulus a fifth too high. The moduli are Voigt's averages, an upper bound. Neighbours are counted within 0.4 Å of the sum of their covalent radii but not across four-membered rings, and their means are over the atoms other than hydrogen. The mean bond length averages each kind of bond's median, and leaves out bonds to hydrogen. The formation energy is from the elements' crystals and molecules, whose runs had their own cutoff and k-meshes, with no correction. The electrons' responses are plain r²SCAN's. The spectrum is of independent electrons on a finer mesh, with the empty bands raised by HSE06's shift. The index is at 633 nm, from ε∞ in a finite field, with that spectrum's dispersion. A defect's absorption can pull a cell's index below √ε∞.", "check_against_measurements": {"summary": "Against measurements on deposited films, at their measured densities, this method's mean error, and its root-mean-square error in a change, were: Young's modulus 15% high and 31% (9 cases, and 4 with no value); index 31% high and 76% (10 cases, and 7 with no value); dielectric constant κ 4% low and 23% (13 cases, and 1 with no value). Over amorphous materials of all sorts, they were 1% high and 2% for 50 bond lengths, and 1% high and 13% for 53 coordination numbers. The index did no better than predicting no change. No formation energy or thermal conductivity was compared.", "properties": {"Young's modulus": {"bar": "missed, with an error in a change of 31%, against a bar of 22% and 143% for predicting no change", "least_change_taken_as_resolved": "37%"}, "dielectric constant κ": {"bar": "missed, with an error in a change of 23%, against a bar of 15% and 40% for predicting no change", "least_change_taken_as_resolved": "27%"}, "mean bond length": {"bar": "missed, with an error in a change of 2.7% among films, against a bar of 2% and 22% for predicting no change", "least_change_taken_as_resolved": "4%"}, "mean coordination number": {"bar": "missed, with an error in a change of 13% (15% among films), against a bar of 10% and 69% for predicting no change", "least_change_taken_as_resolved": "17%"}}, "failed": {"refractive index": "an error in a change of 76%, against a bar of 3.5% and 18% for predicting no change"}}, "atoms_in_the_cell": {"N": 26, "Si": 74}, "density_g_per_cm3": 2.535, "youngs_modulus_gpa": 157.883, "mean_coordination": 3.7, "mean_bond_length_angstrom": 2.11, "formation_energy_ev_per_atom": -0.287, "pressure_gpa": -1.069, "bulk_modulus_gpa": 100.335, "shear_modulus_gpa": 63.779, "failures": [], "structure_from_the_learned_potential": {"cubic_cell_side_angstrom": 11.696, "positions_angstrom": {"N": [[4.678, 0.84, 9.245], [6.112, 6.16, 2.316], [7.968, 7.212, 0.579], [3.985, 1.8, 0.188], [2.051, 1.631, 10.01], [5.946, 5.55, 11.245], [3.12, 10.763, 5.147], [3.26, 10.918, 10.981], [1.051, 1.86, 3.129], [5.805, 3.484, 9.247], [2.651, 1.762, 5.298], [5.812, 1.585, 7.149], [3.629, 0.627, 2.861], [0.386, 0.068, 5.323], [2.086, 0.049, 7.525], [1.59, 3.125, 0.687], [0.745, 4.36, 10.141], [0.094, 4.543, 2.86], [10.723, 9.935, 7.635], [10.765, 9.441, 4.955], [9.407, 0.061, 6.041], [3.242, 2.71, 7.834], [3.467, 4.341, 10.597], [6.869, 3.591, 1.345], [8.926, 5.218, 2.31], [4.145, 4.29, 1.567]], "Si": [[11.557, 7.512, 9.919], [7.54, 6.298, 10.857], [2.048, 0.24, 5.818], [6.492, 2.559, 5.896], [5.687, 9.757, 6.944], [4.65, 0.781, 1.446], [7.911, 5.933, 6.705], [11.51, 7.958, 5.529], [11.383, 2.148, 7.999], [10.13, 4.761, 3.509], [3.512, 0.848, 10.523], [6.363, 9.673, 10.6], [7.485, 1.602, 4.042], [1.445, 5.207, 3.795], [5.004, 7.502, 2.669], [7.891, 10.354, 1.939], [0.899, 2.742, 10.806], [10.998, 5.203, 9.576], [8.422, 11.283, 4.657], [5.01, 4.86, 9.961], [3.541, 4.089, 3.224], [9.879, 9.727, 3.43], [8.499, 1.235, 10.319], [7.826, 6.586, 2.199], [7.057, 9.453, 5.055], [0.458, 3.032, 1.999], [5.802, 8.314, 8.739], [2.718, 1.924, 3.575], [3.294, 3.39, 0.362], [10.8, 10.729, 6.082], [9.743, 6.382, 5.222], [2.157, 10.022, 7.982], [10.147, 9.181, 10.733], [8.354, 3.556, 7.123], [8.316, 0.699, 0.893], [5.814, 0.092, 8.067], [4.835, 2.329, 8.377], [0.283, 8.599, 7.775], [7.576, 3.194, 9.332], [11.653, 10.575, 2.029], [5.727, 4.9, 1.192], [11.623, 0.686, 3.721], [9.831, 1.733, 6.326], [11.636, 10.878, 11.251], [3.403, 8.274, 1.047], [5.834, 9.703, 3.079], [1.941, 1.611, 8.294], [8.596, 3.935, 1.175], [4.531, 10.286, 0.304], [6.633, 1.936, 1.899], [8.972, 4.542, 10.637], [3.61, 10.69, 3.488], [4.511, 6.421, 8.246], [8.5, 7.899, 3.956], [2.168, 6.44, 7.839], [1.258, 4.856, 6.208], [3.593, 9.419, 6.158], [8.153, 8.879, 0.199], [9.316, 9.55, 8.614], [3.929, 7.453, 4.837], [9.98, 2.14, 1.695], [10.837, 1.295, 10.223], [5.485, 6.118, 6.134], [2.017, 9.905, 10.317], [7.669, 11.096, 9.23], [1.926, 9.281, 2.559], [10.839, 4.358, 7.374], [2.947, 3.214, 6.218], [9.694, 2.454, 4.063], [4.846, 4.121, 5.19], [2.189, 5.306, 9.884], [7.954, 7.418, 8.634], [1.639, 7.491, 4.095], [2.125, 7.554, 10.848]]}}, "structure_relaxed_by_dft": {"cubic_cell_side_angstrom": 11.696, "positions_angstrom": {"N": [[4.649, 0.825, 9.238], [6.1, 6.15, 2.325], [7.968, 7.219, 0.622], [3.987, 1.802, 0.186], [2.04, 1.652, 10.012], [5.965, 5.551, 11.238], [3.136, 10.805, 5.167], [3.248, 10.931, 11.013], [1.099, 1.826, 3.101], [5.796, 3.463, 9.252], [2.654, 1.779, 5.299], [5.723, 1.559, 7.118], [3.682, 0.633, 2.869], [0.383, 0.055, 5.312], [2.064, 0.067, 7.534], [1.585, 3.139, 0.671], [0.75, 4.381, 10.122], [0.084, 4.506, 2.863], [10.705, 9.959, 7.617], [10.722, 9.42, 4.934], [9.395, 0.041, 5.9], [3.216, 2.73, 7.836], [3.465, 4.347, 10.587], [6.894, 3.598, 1.306], [8.935, 5.202, 2.297], [4.157, 4.275, 1.559]], "Si": [[11.523, 7.519, 9.937], [7.563, 6.301, 10.876], [2.045, 0.264, 5.828], [6.443, 2.577, 5.919], [5.694, 9.726, 6.994], [4.678, 0.806, 1.439], [7.879, 5.913, 6.742], [11.479, 7.924, 5.559], [11.373, 2.211, 7.931], [10.118, 4.724, 3.505], [3.496, 0.853, 10.522], [6.401, 9.715, 10.651], [7.433, 1.661, 4.042], [1.439, 5.221, 3.774], [4.977, 7.482, 2.675], [7.963, 10.373, 2.103], [0.886, 2.773, 10.794], [11.015, 5.209, 9.501], [8.225, 11.291, 4.7], [5.014, 4.863, 9.95], [3.543, 4.114, 3.213], [10.004, 9.451, 3.321], [8.501, 1.227, 10.345], [7.82, 6.564, 2.237], [7.068, 9.336, 5.117], [0.483, 3.014, 1.999], [5.817, 8.307, 8.809], [2.766, 1.929, 3.579], [3.294, 3.393, 0.343], [10.79, 10.723, 6.053], [9.809, 6.224, 5.336], [2.154, 10.027, 7.959], [10.131, 9.186, 10.759], [8.264, 3.513, 7.09], [8.347, 0.692, 0.923], [5.796, 0.101, 8.067], [4.8, 2.323, 8.376], [0.292, 8.605, 7.791], [7.563, 3.167, 9.314], [11.689, 10.563, 1.996], [5.73, 4.896, 1.178], [11.642, 0.702, 3.72], [9.747, 1.739, 6.336], [11.656, 10.876, 11.194], [3.392, 8.282, 1.053], [5.827, 9.643, 3.144], [1.916, 1.631, 8.296], [8.621, 3.948, 1.121], [4.546, 10.311, 0.303], [6.662, 1.952, 1.879], [8.988, 4.545, 10.581], [3.632, 10.709, 3.518], [4.502, 6.444, 8.275], [8.533, 7.783, 4.043], [2.167, 6.47, 7.805], [1.33, 4.884, 6.192], [3.611, 9.448, 6.161], [8.188, 8.9, 0.287], [9.314, 9.57, 8.625], [3.898, 7.486, 4.843], [9.997, 2.153, 1.668], [10.844, 1.311, 10.168], [5.467, 6.174, 6.138], [2.057, 9.905, 10.276], [7.669, 11.12, 9.219], [1.958, 9.302, 2.587], [10.879, 4.473, 7.248], [2.953, 3.242, 6.21], [9.689, 2.452, 4.068], [4.848, 4.151, 5.176], [2.198, 5.345, 9.869], [7.97, 7.426, 8.656], [1.61, 7.49, 4.111], [2.113, 7.577, 10.851]]}}, "run_times": ["melt and quenches on learned NEPs in LAMMPS, and an anneal on PET-MAD-S 1.6, 6 runs (100 atoms): 3,930 to 4,200 s each on 4 vCPUs (AMD EPYC).", "r²SCAN+rVV10 relaxation in VASP, 6 runs (100 atoms): 392 to 981 s each on 16 vCPUs (AMD EPYC).", "r²SCAN response to a field in VASP, 3 runs (100 atoms): 1,556 to 3,380 s each on 16 vCPUs (AMD EPYC).", "r²SCAN+rVV10 force constants in VASP, 3 runs (100 atoms): 647 to 944 s each on 16 vCPUs (AMD EPYC).", "r²SCAN+rVV10 elastic constants in VASP, 6 runs (100 atoms): 1,069 to 1,561 s each on 16 vCPUs (AMD EPYC).", "HSE06 levels in VASP, 4 runs (100 atoms): 108 to 450 s each on 16 vCPUs (AMD EPYC).", "r²SCAN optical spectrum in VASP, 4 runs (100 atoms): 490 to 787 s each on 16 vCPUs (AMD EPYC, Intel Xeon).", "r²SCAN response to a field in VASP, with no result: 83 s on 16 vCPUs (AMD EPYC)."]}